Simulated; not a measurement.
{"formula": "La2NpHfN4", "space_group": "P2/m", "property": "magnetic ground state among collinear orders", "method": {"name": "r²SCAN", "program": "dft", "known_error": "On compounds of Ce, Yb and the actinides in our tests, it told rightly whether a magnet has a net moment or is an antiferromagnet in 29 of 41, and gave moments to 30 of 43 that have no magnetic order."}, "notes": ["The moments are spins alone, and a site's is that within a sphere whose radius is about 0.4 of its atom's shortest bond.", "A label such as N1 counts that element's sites, in the structure's order.", "The values with spin–orbit coupling rest on a further run, with no atom moved and the spins started along c. All the others leave it out. A small change in an actinide's spin doesn't show that the coupling matters little.", "A partly filled 5f shell has several states in r²SCAN, and a calculation can end in one that is up to 0.1 eV per atom above the lowest, with another gap and another ranking of the magnetic orders. In our tests, r²SCAN's volumes for metals with moments on uranium, plutonium or americium ran from 6% too small to 15% too large.", "The moments on neptunium are the spins alone, without the orbital moment, which opposes the spin and is usually as large or larger. The real moments on neptunium, and their order, may be quite different, and in many such metals they vanish.", "DFT can miss strong correlation in the 5f bands of neptunium, so the real states at the Fermi level may be quite different.", "r²SCAN can give a metal moments that are too large, or that the real one lacks, and can choose the wrong order."], "caution": "Some of these results are doubtful; see the notes after them.", "values": {"magnetic_order": "antiferromagnetic", "kind_of_order_is_decided_in_this_method": true, "net_moment_μB_per_formula_unit": 0.0, "site_moments_μB": {"Np": [2.65, -2.65], "N1": [0.07, -0.07], "N2": [0.04, -0.04]}, "with_spin_orbit": {"sizes_of_spin_moments_μB": {"Np": 2.45}}, "without_it_on_the_same_k_points": {"sizes_of_spin_moments_μB": {"Np": 2.65}}, "list_of_orders": [{"order": "the ground state's order (spins opposed in none of the Np–Np pairs at 3.46 Å, none at 6.02 Å and all at 6.23 Å)", "energy_meV_per_magnetic_atom": -17.2}, {"order": "spins opposed in none of the Np–Np pairs at 3.46 Å, all at 6.02 Å and all at 6.23 Å", "energy_meV_per_magnetic_atom": -5.1}, {"order": "parallel spins", "energy_meV_per_magnetic_atom": 0}, {"order": "spins opposed in none of the Np–Np pairs at 3.46 Å, all at 6.02 Å and none at 6.23 Å", "energy_meV_per_magnetic_atom": 10.2}, {"order": "spins opposed in all of the Np–Np pairs at 3.46 Å, all at 6.02 Å and none at 6.23 Å", "energy_meV_per_magnetic_atom": 14.3}]}, "structure": {"cell": {"a": 6.02, "b": 3.458, "c": 6.226, "beta": 108.42}, "sites": [["La", "1a", 0, 0, 0], ["La", "1e", 0.5, 0.5, 0], ["Np", "1f", 0, 0.5, 0.5], ["Hf", "1g", 0.5, 0, 0.5], ["N", "2m", 0.251, 0, 0.7045], ["N", "2n", 0.277, 0.5, 0.2954]], "relaxed_in": "r²SCAN", "starting_structure": "a calculated one from the Alexandria database"}, "ground_state": {"method": "r²SCAN", "program": "dft", "energy_above_hull_meV_per_atom": 7}, "notes_on_the_results": {"notes": ["By their coarse meshes of k-points, the list's energies can be several meV off.", "Spins are parallel out to 6.02 Å, and opposed in all of the Np–Np pairs at 6.23 Å and in none at 6.92 Å. The spins form alternating (001) layers, 5.9 Å apart.", "This is the lowest state found from ten collinear starts. The list's distances and energies, per Np, are from rougher runs with fewer k-points, on the structure relaxed from parallel spins. With the two compared states relaxed and with the full k-points, this state lies 13.6 meV per Np below parallel spins. The list leaves out further states, from +11.7 up."]}}